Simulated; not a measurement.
{"formula": "Na2Fe(SO4)2·4H2O", "space_group": "P2_1/c", "property": "electric field gradients and quadrupole couplings", "method": {"name": "r²SCAN+U (U = 2.5 eV on Fe)", "program": "dft", "known_error": "In our tests on 74 crystals, none a known magnet or with a U, 83 quadrupole couplings lay typically 10% from the measured ones, but small ones can be far off, and in four salts with nearly degenerate d orbitals Fe's Mössbauer splittings were mostly 1.6 to 3 times too large."}, "notes": ["The gradients are for atoms at rest. Vzz is the tensor's principal value of largest size. A coupling is the size of eQVzz/h, for the isotope's tabulated quadrupole moment Q (Stone, IAEA, INDC(NDS)-0833, 2021). A site's number counts its element's sites in the structure's order.", "The gradients are those of the magnetic state, whose order, uneven filling of the orbitals or slight distortion can give a site a gradient or an asymmetry that the structure's symmetry forbids. Where it makes a site's atoms differ, the largest is given. An NQR line leaves out the hyperfine field of that order, which would split it.", "Our tests had no ²H. Where water or a CH₃, NH₃ or NH₄ group turns, a measured coupling is an average, and can be far smaller.", "The remaining notes are on the crystal's structure and ground state.", "In our tests on oxides, the gap in r²SCAN with a U missed measured ones by 0.5 eV on average, and was about as often too wide as too narrow.", "r²SCAN+U can choose the wrong magnetic order, or give one to a crystal that really has none."], "caution": "Some of these results are doubtful; see the notes after them.", "structure": {"cell": {"a": 5.493, "b": 8.238, "c": 11.145, "beta": 99.56}, "sites": [["Na", "4e", 0.1202, 0.0722, 0.3642], ["Fe", "2a", 0, 0, 0], ["H", "4e", 0.2239, 0.6372, 0.339], ["H", "4e", 0.233, 0.0524, 0.8133], ["H", "4e", 0.2456, 0.7209, 0.0156], ["H", "4e", 0.3302, 0.7034, 0.6414], ["S", "4e", 0.376, 0.2138, 0.6345], ["O", "4e", 0.1256, 0.5371, 0.331], ["O", "4e", 0.1833, 0.7189, 0.5798], ["O", "4e", 0.2102, 0.0861, 0.5777], ["O", "4e", 0.3211, 0.1291, 0.0703], ["O", "4e", 0.3532, 0.2319, 0.7654], ["O", "4e", 0.3615, 0.6725, 0.8713]], "relaxed_in": "r²SCAN+U (U = 2.5 eV on Fe)", "starting_structure": "a measured one from the Crystallography Open Database"}, "values": {"sites": {"Na": {"Vzz_1e21_V_per_m2": -0.68, "asymmetry": 0.34, "Vzz_axis": "towards a neighbouring O", "isotope": "23Na", "quadrupole_coupling_size_MHz": 1.72, "highest_NQR_line_MHz": 0.877}, "Fe": {"Vzz_1e21_V_per_m2": 19.9, "asymmetry": 0.49}, "H1": {"Vzz_1e21_V_per_m2": 3.32, "asymmetry": 0.11, "isotope": "2H", "quadrupole_coupling_size_MHz": 0.23, "highest_NQR_line_MHz": 0.178}, "H2": {"Vzz_1e21_V_per_m2": 3.25, "asymmetry": 0.1, "isotope": "2H", "quadrupole_coupling_size_MHz": 0.225, "highest_NQR_line_MHz": 0.174}, "H3": {"Vzz_1e21_V_per_m2": 3.56, "asymmetry": 0.13, "isotope": "2H", "quadrupole_coupling_size_MHz": 0.246, "highest_NQR_line_MHz": 0.192}, "H4": {"Vzz_1e21_V_per_m2": 3.6, "asymmetry": 0.11, "isotope": "2H", "quadrupole_coupling_size_MHz": 0.249, "highest_NQR_line_MHz": 0.193}, "S": {"Vzz_1e21_V_per_m2": -1.12, "asymmetry": 0.17, "isotope": "33S", "quadrupole_coupling_size_MHz": 1.88, "highest_NQR_line_MHz": 0.942}, "O1": {"Vzz_1e21_V_per_m2": -11.6, "asymmetry": 0.91, "isotope": "17O", "quadrupole_coupling_size_MHz": 7.21, "highest_NQR_line_MHz": 1.94}, "O2": {"Vzz_1e21_V_per_m2": -13.1, "asymmetry": 0.75, "isotope": "17O", "quadrupole_coupling_size_MHz": 8.13, "highest_NQR_line_MHz": 2.24}, "O3": {"Vzz_1e21_V_per_m2": 13.1, "asymmetry": 0.05, "isotope": "17O", "quadrupole_coupling_size_MHz": 8.1, "highest_NQR_line_MHz": 2.43}, "O4": {"Vzz_1e21_V_per_m2": 14.0, "asymmetry": 0.08, "isotope": "17O", "quadrupole_coupling_size_MHz": 8.68, "highest_NQR_line_MHz": 2.6}, "O5": {"Vzz_1e21_V_per_m2": 13.5, "asymmetry": 0.04, "isotope": "17O", "quadrupole_coupling_size_MHz": 8.35, "highest_NQR_line_MHz": 2.5}, "O6": {"Vzz_1e21_V_per_m2": 13.4, "asymmetry": 0.08, "isotope": "17O", "quadrupole_coupling_size_MHz": 8.33, "highest_NQR_line_MHz": 2.49}}}, "ground_state": {"method": "r²SCAN+U", "program": "dft", "energy_above_hull_meV_per_atom": 0, "magnetic_order": "ferromagnetic", "kind_of_order_is_decided_in_this_method": false}, "notes_on_the_results": {"notes": ["Where the asymmetry is near 1, Vzz's sign and axis say little.", "The remaining notes are on the crystal's structure and ground state.", "The magnetic order is undecided, since the lowest states are too close to rank with confidence.", "The electrons with a U may settle in several states, and this is the lowest that a search found in this cell."]}, "run_times": {"this_property": ["r²SCAN+U single point with electric field gradients (50 atoms, 84 k-points, spin-polarised): 74 s on 16 vCPUs (AMD EPYC)."]}}